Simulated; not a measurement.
{"formula": "CoV2O6", "space_group": "P-1", "property": "dielectric response", "method": {"name": "r²SCAN+U (U = 2.3 eV on Co and 1 eV on V) finite displacements for the vibrations and the Born charges, by forces and Berry phases, and HSE06 perturbation theory for the electronic permittivity, at 0 K, in its magnetic order", "program": "dft", "known_error": "In our tests of this method on magnetic insulators in which HSE06 gave a value, most of them with a U, the electronic permittivity was typically 5% from the measured one (12 crystals, whose mean errors reached 10%), and the static one typically 7% (15, many measured at room temperature, whose mean errors reached 21%)."}, "notes": ["Perturbation theory here doesn't take r²SCAN with spin, so the electronic permittivity is HSE06's, on the same structure.", "The indices and the reflectance, at normal incidence, hold well below the gap and above the vibrations, and the polarisability is by Clausius and Mossotti's relation. A single permittivity is a mean over directions, and the single index and the reflectance follow from the mean electronic permittivity. The principal indices are listed lowest first, and the birefringence is their spread.", "Tensors have x along a and y in the plane of a and b, and a Born tensor is that of the atom at its site's listed position, with a row for each direction of the field. An element's sites are numbered in the structure's order.", "The listed frequencies are harmonic, at Γ and transverse, with each degenerate set given once. Stability away from Γ wasn't calculated.", "The remaining notes are on the crystal's structure and ground state.", "In our tests on oxides, the gap in r²SCAN with a U missed measured ones by 0.5 eV on average, and was about as often too wide as too narrow.", "r²SCAN+U can choose the wrong magnetic order, or give one to a crystal that really has none."], "caution": "The crystal's structure or ground state is in some doubt; see the notes after the results.", "values": {"static_permittivity": 15.1, "electronic_permittivity": 5.12, "ionic_permittivity": 10.0, "refractive_index": 2.26, "principal_refractive_indices": [2.171, 2.256, 2.355], "birefringence": 0.184, "reflectance_below_the_gap": 0.15, "electronic_polarisability_Å3_per_formula_unit": 13.7, "static_permittivity_tensor": [[17.8, -0.4, 0.2], [-0.4, 10.6, -1.4], [0.2, -1.4, 17.0]], "electronic_permittivity_tensor": [[5.46, -0.21, -0.12], [-0.21, 4.83, -0.09], [-0.12, -0.09, 5.06]], "born_charges_e": [{"site": "Co1", "mean": 2.55, "tensor": [[2.64, -0.16, 0.28], [-0.19, 2.7, 0.39], [-0.43, -0.29, 2.29]]}, {"site": "Co2", "mean": 2.57, "tensor": [[2.97, 0.06, -0.15], [-0.17, 2.73, 0], [0.16, 0.37, 2.0]]}, {"site": "V1", "mean": 4.56, "tensor": [[4.81, -0.37, -0.05], [0.59, 4.09, -0.19], [0.12, -0.32, 4.8]]}, {"site": "V2", "mean": 5.04, "tensor": [[5.39, 0.23, -0.72], [-0.63, 3.83, -0.33], [0.82, 0.64, 5.89]]}, {"site": "V3", "mean": 4.89, "tensor": [[5.28, -0.25, 0.51], [-0.29, 4.3, -0.45], [-1.18, -1.19, 5.09]]}, {"site": "O1", "mean": -1.86, "tensor": [[-0.88, 0.79, 0.1], [0.39, -3.37, -0.44], [0.1, -0.27, -1.33]]}, {"site": "O2", "mean": -1.92, "tensor": [[-2.82, 1.15, 0.37], [1.17, -1.57, -0.23], [0.28, -0.26, -1.36]]}, {"site": "O3", "mean": -1.9, "tensor": [[-2.88, 1.21, 0.19], [1.15, -1.76, 0.07], [0.33, -0.1, -1.07]]}, {"site": "O4", "mean": -2.1, "tensor": [[-3.27, -1.55, -0.29], [-1.79, -1.75, -0.08], [-0.33, -0.08, -1.26]]}, {"site": "O5", "mean": -2.51, "tensor": [[-2.14, 0.47, 1.69], [0.16, -2.13, 0.51], [1.82, 0.69, -3.25]]}, {"site": "O6", "mean": -2.54, "tensor": [[-2.11, 1.04, -1.41], [0.89, -1.84, 0.11], [-1.6, -0.04, -3.65]]}, {"site": "O7", "mean": -1.51, "tensor": [[-1.9, -0.72, -1.15], [-0.38, -0.99, -0.26], [-0.83, -0.48, -1.63]]}, {"site": "O8", "mean": -1.62, "tensor": [[-2.02, -1.32, 0.82], [-0.73, -1.44, 0.45], [0.67, 0.69, -1.39]]}, {"site": "O9", "mean": -2.39, "tensor": [[-1.74, -0.65, -0.05], [-0.26, -1.43, 0.65], [-0.13, 0.49, -4.0]]}], "infrared_active_frequencies_cm-1": [103, 133, 140, 163, 172, 178, 187, 192, 210, 220, 239, 246, 262, 277, 297, 308, 316, 332, 343, 347, 366, 383, 386, 398, 418, 430, 445, 465, 527, 549, 586, 668, 690, 760, 785, 844, 865, 959, 991], "permittivity_that_each_adds": [0.06, 1.08, 0.45, 0.44, 0.49, 0.22, 0.07, 0.15, 0.34, 0.73, 0.33, 0.03, 0.35, 0.17, 0.69, 0.41, 0.38, 0.3, 0.01, 0.02, 0.04, 0.14, 0.08, 0.06, 0.1, 0.3, 0.03, 0.13, 0.23, 0.21, 0.64, 0.07, 0.48, 0.1, 0.29, 0.29, 0.03, 0.06, 0.04], "other_optical_frequencies_cm-1": [123, 130, 136, 143, 172, 179, 180, 193, 211, 220, 228, 234, 245, 260, 272, 300, 319, 323, 329, 341, 362, 370, 388, 412, 425, 436, 440, 479, 500, 528, 608, 709, 739, 801, 815, 829, 873, 962, 989], "highest_polar_longitudinal_frequency_cm-1": 1024}, "structure": {"cell": {"a": 4.799, "b": 7.198, "c": 8.866, "alpha": 102.11, "beta": 90.15, "gamma": 93.88}, "sites": [["Co", "1a", 0, 0, 0], ["Co", "2i", 0.0137, 0.0143, 0.6671], ["V", "2i", 0.1196, 0.5823, 0.7632], ["V", "2i", 0.4545, 0.7121, 0.1066], ["V", "2i", 0.4583, 0.7122, 0.4687], ["O", "2i", 0.1076, 0.8211, 0.8009], ["O", "2i", 0.172, 0.8446, 0.1405], ["O", "2i", 0.173, 0.8438, 0.48], ["O", "2i", 0.2029, 0.5237, 0.2536], ["O", "2i", 0.2981, 0.5252, 0.5858], ["O", "2i", 0.2976, 0.5273, 0.9224], ["O", "2i", 0.3412, 0.1686, 0.3936], ["O", "2i", 0.3443, 0.1676, 0.9897], ["O", "2i", 0.3654, 0.2171, 0.7011]], "relaxed_in": "r²SCAN+U (U = 2.3 eV on Co and 1 eV on V)", "starting_structure": "a measured one from the Crystallography Open Database"}, "ground_state": {"method": "r²SCAN+U", "program": "dft", "energy_above_hull_meV_per_atom": 0, "magnetic_order": "ferromagnetic", "kind_of_order_is_decided_in_this_method": false}, "notes_on_the_results": {"notes": ["Of the 10.0 that the ions add to the mean permittivity, 1.08 comes from the vibration at 133 cm⁻¹ (kinetic energy 39% V, 31% O and 30% Co). The polar vibrations' mean frequency, weighted by what each adds and taken over inverse squares, is 225 cm⁻¹.", "The lowest optical vibration's kinetic energy is 39% Co, 34% V and 27% O, and the highest one's 76% O and 24% V.", "The structure's symmetry forbids piezoelectricity.", "For comparison, the crystal was relaxed again and calculated wholly in PBEsol, with a U of 3.32 eV on Co and 2.4 eV on V. Its volume there is 1.2% smaller. Its gap on the k-mesh is then 1.77 eV. That gives a mean electronic permittivity of 6.43 and a static one of 17.0, with the lowest vibration at 104 cm⁻¹. That relaxation, and any run in PBEsol with phonons or Berry phases, count in this record's times, but not in its values.", "The remaining notes are on the crystal's structure and ground state.", "The magnetic order is undecided, since the lowest states are too close to rank with confidence."]}, "run_times": {"this_property": ["r²SCAN+U finite-difference Γ-point phonons with their ground state (27 atoms, 60 k-points, spin-polarised): 38 min on 16 vCPUs (AMD EPYC).", "r²SCAN+U single point with Berry-phase polarisation, 40 runs (27 atoms, 96 k-points, spin-polarised): 2.0 to 15 min each on 4 vCPUs, summing to 2.8 h.", "r²SCAN+U single point with Berry-phase polarisation, 41 runs (27 atoms, 96 k-points, spin-polarised): 38 s to 1.7 min each on 16 vCPUs, summing to 47 min.", "r²SCAN+U single point with Berry-phase polarisation (27 atoms, 96 k-points, spin-polarised): 6 s on one H100 GPU.", "HSE06 single point (27 atoms, 16 k-points, spin-polarised): 15 min on 16 vCPUs (AMD EPYC).", "HSE06 DFPT permittivity and Born charges with their ground state (27 atoms, 16 k-points, further k-points of its own for the field's response, spin-polarised): 6.5 min on 32 vCPUs (AMD EPYC).", "PBEsol+U single point (27 atoms, 36 k-points, spin-polarised): 16 s on 16 vCPUs (AMD EPYC).", "PBEsol+U single point, 2 runs (27 atoms, spin-polarised): 35 s (36 k-points) and 2.9 min (160 k-points) on 4 vCPUs (Intel Xeon 6975P-C).", "PBEsol+U search for the lowest filling of the orbitals (27 atoms, 12 k-points, spin-polarised, light settings): 12 min on 4 vCPUs (Intel Xeon Platinum 8488C).", "PBEsol+U relaxation (27 atoms, 36 k-points, spin-polarised, 7 steps): 63 s on 4 vCPUs (Intel Xeon 6975P-C).", "PBEsol+U single point with band energies (27 atoms, 160 k-points, bands at 131 k-points, spin-polarised): 6.9 min on 4 vCPUs (AMD EPYC 7R43).", "PBEsol+U single point with band energies (27 atoms, 160 k-points, bands at 52 k-points, spin-polarised): 4 s on one H100 GPU.", "PBEsol+U DFPT Γ-point phonons, permittivity and Born charges with their ground state (27 atoms, 60 k-points, 160-point k-mesh for the field's response in a reduced basis, spin-polarised): 50 min on 32 vCPUs (AMD EPYC).", "Together these used 70 vCPU-hours and 10 s of an H100."]}}